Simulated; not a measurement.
{"formula": "Li2SrGeSe4", "space_group": "I-42m", "property": "orbital make-up of the electronic states", "method": {"name": "r²SCAN, with Löwdin's projections of the states", "program": "our DFT code", "known_error": "In our tests on 61 crystals, our DFT code and VASP agreed within 0.05 eV on a centre and 1 point on a share nine times in ten, but another choice of orbitals often changes a share by 10 to 60% of itself, and typically moves a centre by 0.1 eV, or by 0.3 for an early metal's d and 0.7 for a metal's p."}, "notes": ["Our DFT code projects the states on free atoms' orbitals, made orthogonal by Löwdin's method, and our own script averages over energy, so counts and shares are approximate.", "A shell's centre is the mean energy of the middle 80% of its filled states, over all its element's atoms, and its marks are the means around their 10% and 90% points. Its count includes its share of the bonds, so a formally empty shell has one too.", "Energies are from the valence-band top, and states are counted down to −17 eV. A shell may have gaps between its marks, so its centre is a mean and needn't be a level. Weight in a distant band can pull a mark far out, and the centre too.", "The shares of the highest filled and the lowest empty state are means over any states that are degenerate with them. Those within 0.3 eV can differ, since a flatter band nearby can outweigh that state.", "The rest of the states lies in shells that aren't named, such as most elements' outer s, or in no orbital, as between the atoms. Most metals' empty p shells aren't projected on, so their neighbours' counts and shares take in part of that weight.", "The empty d shell of Sr is projected on for the shares, and not for the counts.", "The d shell of Sr is wide enough to take in part of the neighbours' states, so its weight in the filled states can be too high.", "These states are calculated without spin–orbit coupling, which would split Se 4p.", "The remaining notes are on the crystal's structure and ground state.", "The gap in r²SCAN is typically 20 to 30% too narrow, by our tests."], "structure": {"cell": {"a": 6.917, "c": 8.12}, "sites": [["Li", "4d", 0, 0.5, 0.25], ["Sr", "2a", 0, 0, 0], ["Ge", "2b", 0, 0, 0.5], ["Se", "8i", 0.1976, 0.1976, 0.334]], "relaxed_in": "r²SCAN", "starting_structure": "a calculated one, made by putting other elements into a structure from the Materials Project or the Crystallography Open Database and relaxing it with the learned potential PET-OMat"}, "values": {"filled_shells": {"Ge 4s": {"electrons_per_atom": 1.3, "centre_eV": -9.37, "lower_mark_eV": -13.6, "upper_mark_eV": -7.1}, "Ge 4p": {"electrons_per_atom": 2.3, "centre_eV": null, "lower_mark_eV": null, "upper_mark_eV": -2.4}, "Se 4p": {"electrons_per_atom": 4.9, "centre_eV": -1.94, "lower_mark_eV": -4.2, "upper_mark_eV": -0.7}}, "shares_within_0.3_eV_of_the_valence_band_top_percent": {"Se 4p": 98, "the rest": 2}, "shares_within_0.3_eV_of_the_conduction_band_bottom_percent": {"Se 4p": 40, "Ge 4s": 34, "Sr 4d": 19, "the rest": 6}, "shares_of_the_highest_filled_state_percent": {"Se 4p": 99, "the rest": 1}, "shares_of_the_lowest_empty_state_percent": {"Se 4p": 37, "Ge 4s": 35, "Sr 4d": 22, "the rest": 6}}, "ground_state": {"method": "r²SCAN", "program": "our DFT code", "energy_above_hull_meV_per_atom": 0, "magnetic_order": "none"}, "notes_on_the_results": {"notes": ["Part of Ge 4p lies far down, among the s bands, which pull its lower mark down to −12.3 eV, and can pull its centre too, which comes out at −5.49 eV, so neither is given as a value."]}, "run_times": {"this_property": ["Our DFT code, r²SCAN single point with density of states, 2 runs (8 atoms, 5×5×5 k-mesh, 12×12×12 k-mesh for the density of states): 19 to 35 s each on 16 vCPUs (Intel Xeon).", "Of these, the runs added for the analysis of the shells (methods run: r²SCAN) used 9.3 vCPU-minutes.", "Of these, the runs added for the analysis of the band edges (methods run: r²SCAN) used 5.1 vCPU-minutes.", "A calculation may also rest on runs that weren't added for it."]}}